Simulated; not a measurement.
{"formula": "Mo3(PO4)4", "space_group": "P2_1/c", "property": "band gap", "method": {"name": "HSE06, without phonons or spin–orbit coupling", "program": "dft", "known_error": "In our one test on a magnet of a 4d or 5d metal HSE06's gap was about 2 eV wider than the measured one, and in 44 magnetic insulators of 3d metals it missed by 0.7 eV on average."}, "notes": ["The least direct gap is taken within one spin.", "HSE06's band edges were sought on its k-mesh, at points where the ground state's bands lie at or near their edges, and where its own levels pointed to a narrower gap. So a place that symmetry doesn't fix is usually taken from those bands, and is only rough.", "An atomic sphere holds only a third to three quarters of a 4d or 5d ion's spin.", "Coordinates of k are in the reciprocal axes of the conventional cell.", "The remaining notes are on the crystal's structure and ground state.", "The gap in r²SCAN+U may be too narrow, but a U on Mo or W can also open a gap in a crystal that is really a metal.", "r²SCAN+U can choose the wrong magnetic order, or give one to a crystal that really has none."], "caution": "Some of these results are doubtful; see the notes after them.", "structure": {"cell": {"a": 8.603, "b": 5.097, "c": 15.588, "beta": 117.56}, "sites": [["Mo", "2a", 0, 0, 0], ["Mo", "4e", 0.3117, 0.0509, 0.2977], ["P", "4e", 0.0367, 0.507, 0.1498], ["P", "4e", 0.4311, 0.0241, 0.1173], ["O", "4e", 0.0121, 0.6646, 0.9395], ["O", "4e", 0.0759, 0.7063, 0.633], ["O", "4e", 0.122, -0.0011, 0.3297], ["O", "4e", 0.1987, 0.0986, 0.7353], ["O", "4e", 0.2501, 0.0656, 0.0312], ["O", "4e", 0.4156, 0.0053, 0.2116], ["O", "4e", 0.4431, 0.7336, 0.3787], ["O", "4e", 0.5004, 0.75, 0.6043]], "relaxed_in": "r²SCAN+U (U = 2.7 eV on Mo)", "starting_structure": "a calculated one from the Alexandria database"}, "values": {"band_gap_eV": 1.79, "gap_type": "indirect, but nearly direct", "valence_top_at": "zone-boundary point k = (0.5, 0, 0)", "conduction_bottom_at": "near k = (0.3, 0, −0.5)", "least_direct_gap_eV": 1.82, "least_direct_gap_at": "zone-boundary point k = (0.5, 0, 0)", "sizes_of_the_largest_moments_within_atomic_spheres_μB": {"Mo": 1.11}}, "ground_state": {"method": "r²SCAN+U", "program": "dft", "energy_above_hull_meV_per_atom": 52, "band_gap_eV": 1.42, "magnetic_order": "ferromagnetic"}, "notes_on_the_results": {"notes": ["At their nearest, the two edges' k-points lie 0.21 Å⁻¹ apart.", "Both edges belong to the majority spin.", "HSE06 can hold up moments and open a false gap in a compound of a 4d or 5d metal that is really a metal, as many ruthenates and molybdates are.", "The remaining notes are on the crystal's structure and ground state.", "Learned potentials relaxed some other structures of this formula and put them higher, and DFT didn't calculate them, so one may still be lower."]}, "run_times": {"this_property": ["HSE06 single point with band energies, 2 runs (46 atoms, 18 k-points, bands at 9 k-points, spin-polarised): 65 to 96 s each on 32 vCPUs (AMD EPYC).", "PBEsol+U single point, 2 runs (46 atoms, 6 k-points, spin-polarised): 17 to 18 s each on 4 vCPUs (AMD EPYC).", "PBEsol+U search for the lowest filling of the orbitals (46 atoms, 6 k-points, spin-polarised, light settings): 7.2 min on 4 vCPUs (AMD EPYC).", "Together these used 2.0 vCPU-hours."]}}